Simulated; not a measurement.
{"series": "Ions by the loss of NMe2 from Hf(NMe2)X, in the gas", "what_changes": "the ligand X", "about": "These values are gathered from the members' own records, and the series may have further members that aren't given here. A pair of members is compared in the methods that have both. The methods disagree on it if two put it in opposite orders, each by more than any stated margin, and it's otherwise too close to tell if one is within that margin. Signs are counted likewise. A percentage is null where the mean size is within the margin. Agreement between methods doesn't show that they're right.", "quantities": [{"quantity": "the threshold at 0 K of dissociative attachment, with the electron on what is lost, in eV", "methods_and_checks": ["A threshold is the least energy that an electron has to bring for the parts at rest, with no barrier or resonance calculated, and a negative one means that the step gives out energy. Single points in PySCF, in a triple-zeta basis with diffuse functions (quadruple zeta for CCSD(T)), on ωB97X-D3(BJ) structures, with a shared spin–orbit shift and, unless the value is vertical, zero-point energy. A member may never have been made. Each ion has the lowest form that any start reached. Other isomers weren't searched for, and may lie lower. Thresholds of attachment aren't checked against measurements."], "members": [{"member": "e⁻ + HfCp(NMe2) → HfCp + NMe2⁻ (X = Cp)", "note": "In ωB97M-V, HfCp(NMe2) is a mixture of spins (⟨S²⟩ is 0.33, against 0.00 for a pure singlet), and no energy is corrected for that. In the reference determinant of CCSD(T), HfCp is a mixture of spins (⟨S²⟩ is 0.97, against 0.75 for a pure doublet), which makes CCSD(T) and B2GP-PLYP-D3(BJ) less sure.", "ωB97M-V": 3.39, "PBE0-D3(BJ)": 3.37, "r²SCAN-D4": 3.36, "B2GP-PLYP-D3(BJ)": 3.51, "CCSD(T)": 3.31}, {"member": "e⁻ + Hf(MeCp)(NMe2) → Hf(MeCp) + NMe2⁻ (X = MeCp, methylcyclopentadienyl)", "note": "The methods disagree on the spin of Hf(MeCp)(NMe2): the triplet is lower in r²SCAN-D4, by up to 0.02 eV. The relaxed Hf(MeCp)(NMe2) is taken as the singlet in every method. In ωB97M-V, Hf(MeCp)(NMe2) is a mixture of spins (⟨S²⟩ is 0.32, against 0.00 for a pure singlet), and no energy is corrected for that. Its own record has more doubts.", "ωB97M-V": 3.39, "PBE0-D3(BJ)": 3.37, "r²SCAN-D4": 3.34, "B2GP-PLYP-D3(BJ)": 3.51}, {"member": "e⁻ + Hf(EtCp)(NMe2) → Hf(EtCp) + NMe2⁻ (X = EtCp, ethylcyclopentadienyl)", "note": "In ωB97M-V, Hf(EtCp)(NMe2) is a mixture of spins (⟨S²⟩ is 0.30, against 0.00 for a pure singlet), and no energy is corrected for that. In the reference determinant of B2GP-PLYP-D3(BJ), Hf(EtCp) is a mixture of spins (⟨S²⟩ is 1.13, against 0.75 for a pure doublet), which makes B2GP-PLYP-D3(BJ) less sure.", "ωB97M-V": 3.4, "PBE0-D3(BJ)": 3.37, "r²SCAN-D4": 3.34, "B2GP-PLYP-D3(BJ)": 3.52}, {"member": "e⁻ + HfH(NMe2) → HfH + NMe2⁻ (X = H)", "ωB97M-V": 3.55, "PBE0-D3(BJ)": 3.68, "r²SCAN-D4": 3.6, "B2GP-PLYP-D3(BJ)": 3.76, "CCSD(T)": 3.66}, {"member": "e⁻ + HfMe(NMe2) → HfMe + NMe2⁻ (X = Me)", "ωB97M-V": 3.46, "PBE0-D3(BJ)": 3.49, "r²SCAN-D4": 3.5, "B2GP-PLYP-D3(BJ)": 3.66, "CCSD(T)": 3.59}, {"member": "e⁻ + HfEt(NMe2) → HfEt + NMe2⁻ (X = Et)", "ωB97M-V": 3.47, "PBE0-D3(BJ)": 3.5, "r²SCAN-D4": 3.52, "B2GP-PLYP-D3(BJ)": 3.66, "CCSD(T)": 3.62}, {"member": "e⁻ + HfF(NMe2) → HfF + NMe2⁻ (X = F)", "ωB97M-V": 3.36, "PBE0-D3(BJ)": 3.42, "r²SCAN-D4": 3.27, "B2GP-PLYP-D3(BJ)": 3.56, "CCSD(T)": 3.48}, {"member": "e⁻ + HfCl(NMe2) → HfCl + NMe2⁻ (X = Cl)", "note": "In the reference determinant of B2GP-PLYP-D3(BJ), HfCl is a mixture of spins (⟨S²⟩ is 0.90, against 0.75 for a pure doublet), which makes B2GP-PLYP-D3(BJ) less sure.", "ωB97M-V": 3.57, "PBE0-D3(BJ)": 3.6, "r²SCAN-D4": 3.67, "B2GP-PLYP-D3(BJ)": 3.78, "CCSD(T)": 3.67}, {"member": "e⁻ + HfBr(NMe2) → HfBr + NMe2⁻ (X = Br)", "note": "In the reference determinant of B2GP-PLYP-D3(BJ), HfBr is a mixture of spins (⟨S²⟩ is 0.94, against 0.75 for a pure doublet), which makes B2GP-PLYP-D3(BJ) less sure.", "ωB97M-V": 3.6, "PBE0-D3(BJ)": 3.69, "r²SCAN-D4": 3.69, "B2GP-PLYP-D3(BJ)": 3.81, "CCSD(T)": 3.7}, {"member": "e⁻ + HfI(NMe2) → HfI + NMe2⁻ (X = I)", "note": "In the reference determinant of B2GP-PLYP-D3(BJ), HfI is a mixture of spins (⟨S²⟩ is 1.01, against 0.75 for a pure doublet), which makes B2GP-PLYP-D3(BJ) less sure.", "ωB97M-V": 3.64, "PBE0-D3(BJ)": 3.74, "r²SCAN-D4": 3.74, "B2GP-PLYP-D3(BJ)": 3.85, "CCSD(T)": 3.74}, {"member": "e⁻ + Hf(NH2)(NMe2) → Hf(NH2) + NMe2⁻ (X = NH2, amido)", "ωB97M-V": 3.41, "PBE0-D3(BJ)": 3.45, "r²SCAN-D4": 3.27, "B2GP-PLYP-D3(BJ)": 3.61, "CCSD(T)": 3.53}, {"member": "e⁻ + Hf(NMe2)2 → Hf(NMe2) + NMe2⁻ (X = NMe2, dimethylamido)", "ωB97M-V": 3.42, "PBE0-D3(BJ)": 3.42, "r²SCAN-D4": 3.29, "B2GP-PLYP-D3(BJ)": 3.55, "CCSD(T)": 3.55}, {"member": "e⁻ + Hf(NMe2)(OH) → Hf(OH) + NMe2⁻ (X = OH, hydroxo)", "ωB97M-V": 3.38, "PBE0-D3(BJ)": 3.41, "r²SCAN-D4": 3.23, "B2GP-PLYP-D3(BJ)": 3.58, "CCSD(T)": 3.47}, {"member": "e⁻ + Hf(NMe2)(OMe) → Hf(OMe) + NMe2⁻ (X = OMe, methoxo)", "ωB97M-V": 3.35, "PBE0-D3(BJ)": 3.36, "r²SCAN-D4": 3.18, "B2GP-PLYP-D3(BJ)": 3.53, "CCSD(T)": 3.45}, {"member": "e⁻ + Hf(NMe2)(OEt) → Hf(OEt) + NMe2⁻ (X = OEt, ethoxo)", "ωB97M-V": 3.35, "PBE0-D3(BJ)": 3.37, "r²SCAN-D4": 3.19, "B2GP-PLYP-D3(BJ)": 3.53, "CCSD(T)": 3.46}], "agreement": {"margin": 0.05, "all methods": {"on_each_member's_sign": {"agree": 15, "disagree": 0}, "on_each_pair's_order": {"agree": 60, "disagree": 11, "too_close_to_tell": 34}}, "PBE0-D3(BJ) against ωB97M-V": {"on_each_member's_sign": {"agree": 15, "disagree": 0}, "on_each_pair's_order": {"agree": 63, "disagree": 0, "too_close_to_tell": 42}, "mean_difference": 0.0333, "mean_absolute_difference_as_percent_of_the_mean_size": 1.2, "mean_absolute_difference_in_changes_between_members_as_percent_of_their_mean_size": 48.4}, "r²SCAN-D4 against ωB97M-V": {"on_each_member's_sign": {"agree": 15, "disagree": 0}, "on_each_pair's_order": {"agree": 65, "disagree": 0, "too_close_to_tell": 40}, "mean_difference": -0.0367, "mean_absolute_difference_as_percent_of_the_mean_size": 2.7, "mean_absolute_difference_in_changes_between_members_as_percent_of_their_mean_size": 110.2}, "B2GP-PLYP-D3(BJ) against ωB97M-V": {"on_each_member's_sign": {"agree": 15, "disagree": 0}, "on_each_pair's_order": {"agree": 62, "disagree": 0, "too_close_to_tell": 43}, "mean_difference": 0.179, "mean_absolute_difference_as_percent_of_the_mean_size": 5.2, "mean_absolute_difference_in_changes_between_members_as_percent_of_their_mean_size": 36.2}, "CCSD(T) against ωB97M-V": {"on_each_member's_sign": {"agree": 13, "disagree": 0}, "on_each_pair's_order": {"agree": 52, "disagree": 0, "too_close_to_tell": 26}, "mean_difference": 0.0985, "mean_absolute_difference_as_percent_of_the_mean_size": 3.2, "mean_absolute_difference_in_changes_between_members_as_percent_of_their_mean_size": 39.8}}}, {"quantity": "the threshold at 0 K of dissociative ionisation, in eV", "methods_and_checks": ["A threshold is the least energy that an electron has to bring for the parts at rest, with no barrier or resonance calculated, and a negative one means that the step gives out energy. Single points in PySCF, in a triple-zeta basis with diffuse functions (quadruple zeta for CCSD(T)), on ωB97X-D3(BJ) structures, with a shared spin–orbit shift and, unless the value is vertical, zero-point energy. A member may never have been made. Each ion has the lowest form that any start reached. Other isomers weren't searched for, and may lie lower. The check that follows covers only the members that are marked as within it. On 16 measured thresholds of dissociative ionisation (of halomethanes, three hydrides and three carbonyls), ωB97M-V is off by a mean of 0.25 eV (2.1%), which passes the limit of 3% that was set beforehand, as do its trends."], "members": [{"member": "e⁻ + HfCp(NMe2) → HfCp⁺ + NMe2 + 2 e⁻ (X = Cp)", "note": "The methods disagree on the spin of HfCp⁺: the triplet is lower in PBE0-D3(BJ) and r²SCAN-D4, by up to 0.08 eV. The relaxed HfCp⁺ is taken as the singlet in every method. In ωB97M-V, HfCp(NMe2) is a mixture of spins (⟨S²⟩ is 0.33, against 0.00 for a pure singlet), and no energy is corrected for that. Its own record has more doubts.", "ωB97M-V": 9.82, "PBE0-D3(BJ)": 9.67, "r²SCAN-D4": 9.66, "B2GP-PLYP-D3(BJ)": 9.9, "CCSD(T)": 9.99}, {"member": "e⁻ + Hf(MeCp)(NMe2) → Hf(MeCp)⁺ + NMe2 + 2 e⁻ (X = MeCp, methylcyclopentadienyl)", "note": "The methods disagree on the spin of Hf(MeCp)(NMe2): the triplet is lower in r²SCAN-D4, by up to 0.02 eV. The relaxed Hf(MeCp)(NMe2) is taken as the singlet in every method. The methods disagree on the spin of Hf(MeCp)⁺: the triplet is lower in PBE0-D3(BJ) and r²SCAN-D4, by up to 0.07 eV. The relaxed Hf(MeCp)⁺ is taken as the singlet in every method. Its own record has more doubts.", "ωB97M-V": 9.73, "PBE0-D3(BJ)": 9.56, "r²SCAN-D4": 9.53, "B2GP-PLYP-D3(BJ)": 9.8}, {"member": "e⁻ + Hf(EtCp)(NMe2) → Hf(EtCp)⁺ + NMe2 + 2 e⁻ (X = EtCp, ethylcyclopentadienyl)", "note": "The methods disagree on the spin of Hf(EtCp)⁺: the triplet is lower in PBE0-D3(BJ) and r²SCAN-D4, by up to 0.08 eV. The relaxed Hf(EtCp)⁺ is taken as the singlet in every method. In ωB97M-V, Hf(EtCp)(NMe2) is a mixture of spins (⟨S²⟩ is 0.30, against 0.00 for a pure singlet), and no energy is corrected for that. Its own record has more doubts.", "ωB97M-V": 9.7, "PBE0-D3(BJ)": 9.52, "r²SCAN-D4": 9.49, "B2GP-PLYP-D3(BJ)": 9.77}, {"member": "e⁻ + HfH(NMe2) → HfH⁺ + NMe2 + 2 e⁻ (X = H)", "note": "In ωB97M-V, HfH⁺ is a mixture of spins (⟨S²⟩ is 0.50, against 0.00 for a pure singlet), and no energy is corrected for that.", "ωB97M-V": 10.79, "PBE0-D3(BJ)": 10.82, "r²SCAN-D4": 10.78, "B2GP-PLYP-D3(BJ)": 10.98, "CCSD(T)": 11.03}, {"member": "e⁻ + HfMe(NMe2) → HfMe⁺ + NMe2 + 2 e⁻ (X = Me)", "note": "In ωB97M-V, HfMe⁺ is a mixture of spins (⟨S²⟩ is 0.33, against 0.00 for a pure singlet), and no energy is corrected for that.", "ωB97M-V": 10.3, "PBE0-D3(BJ)": 10.23, "r²SCAN-D4": 10.2, "B2GP-PLYP-D3(BJ)": 10.49, "CCSD(T)": 10.57}, {"member": "e⁻ + HfEt(NMe2) → HfEt⁺ (rearranged) + NMe2 + 2 e⁻ (X = Et)", "note": "HfEt⁺ has 1 new Hf–C contact at a bonding distance (2.59 Å) and 1 new Hf–H contact at a bonding distance (2.33 Å). So this value isn't comparable with an intact ion's. In ωB97M-V, HfEt⁺ is a mixture of spins (⟨S²⟩ is 0.35, against 0.00 for a pure singlet), and no energy is corrected for that.", "ωB97M-V": 10.2, "PBE0-D3(BJ)": 10.09, "r²SCAN-D4": 10.04, "B2GP-PLYP-D3(BJ)": 10.38, "CCSD(T)": 10.51}, {"member": "e⁻ + HfF(NMe2) → HfF⁺ + NMe2 + 2 e⁻ (X = F)", "note": "In ωB97M-V, HfF⁺ is a mixture of spins (⟨S²⟩ is 0.38, against 0.00 for a pure singlet), and no energy is corrected for that.", "ωB97M-V": 10.97, "PBE0-D3(BJ)": 10.94, "r²SCAN-D4": 10.69, "B2GP-PLYP-D3(BJ)": 11.18, "CCSD(T)": 11.21}, {"member": "e⁻ + HfCl(NMe2) → HfCl⁺ + NMe2 + 2 e⁻ (X = Cl)", "note": "In ωB97M-V, HfCl⁺ is a mixture of spins (⟨S²⟩ is 0.39, against 0.00 for a pure singlet), and no energy is corrected for that.", "ωB97M-V": 11.02, "PBE0-D3(BJ)": 10.92, "r²SCAN-D4": 10.9, "B2GP-PLYP-D3(BJ)": 11.22, "CCSD(T)": 11.26}, {"member": "e⁻ + HfBr(NMe2) → HfBr⁺ + NMe2 + 2 e⁻ (X = Br)", "note": "In ωB97M-V, HfBr⁺ is a mixture of spins (⟨S²⟩ is 0.40, against 0.00 for a pure singlet), and no energy is corrected for that.", "ωB97M-V": 10.99, "PBE0-D3(BJ)": 10.93, "r²SCAN-D4": 10.85, "B2GP-PLYP-D3(BJ)": 11.16, "CCSD(T)": 11.22}, {"member": "e⁻ + HfI(NMe2) → HfI⁺ + NMe2 + 2 e⁻ (X = I)", "note": "In ωB97M-V, HfI⁺ is a mixture of spins (⟨S²⟩ is 0.43, against 0.00 for a pure singlet), and no energy is corrected for that.", "ωB97M-V": 10.95, "PBE0-D3(BJ)": 10.86, "r²SCAN-D4": 10.79, "B2GP-PLYP-D3(BJ)": 11.07, "CCSD(T)": 11.13}, {"member": "e⁻ + Hf(NH2)(NMe2) → Hf(NH2)⁺ + NMe2 + 2 e⁻ (X = NH2, amido)", "note": "In ωB97M-V, Hf(NH2)⁺ is a mixture of spins (⟨S²⟩ is 0.18, against 0.00 for a pure singlet), and no energy is corrected for that.", "ωB97M-V": 10.13, "PBE0-D3(BJ)": 10.1, "r²SCAN-D4": 9.88, "B2GP-PLYP-D3(BJ)": 10.34, "CCSD(T)": 10.36}, {"member": "e⁻ + Hf(NMe2)2 → Hf(NMe2)⁺ + NMe2 + 2 e⁻ (X = NMe2, dimethylamido)", "note": "In the reference determinant of CCSD(T), Hf(NMe2)⁺ is a mixture of spins (⟨S²⟩ is 0.42, against 0.00 for a pure singlet), which makes CCSD(T) less sure.", "ωB97M-V": 9.78, "PBE0-D3(BJ)": 9.71, "r²SCAN-D4": 9.57, "B2GP-PLYP-D3(BJ)": 9.82, "CCSD(T)": 9.99}, {"member": "e⁻ + Hf(NMe2)(OH) → Hf(OH)⁺ + NMe2 + 2 e⁻ (X = OH, hydroxo)", "note": "In ωB97M-V, Hf(OH)⁺ is a mixture of spins (⟨S²⟩ is 0.22, against 0.00 for a pure singlet), and no energy is corrected for that.", "ωB97M-V": 10.27, "PBE0-D3(BJ)": 10.23, "r²SCAN-D4": 10.01, "B2GP-PLYP-D3(BJ)": 10.48, "CCSD(T)": 10.48}, {"member": "e⁻ + Hf(NMe2)(OMe) → Hf(OMe)⁺ + NMe2 + 2 e⁻ (X = OMe, methoxo)", "note": "In the reference determinant of CCSD(T), Hf(OMe)⁺ is a mixture of spins (⟨S²⟩ is 0.44, against 0.00 for a pure singlet), which makes CCSD(T) less sure.", "ωB97M-V": 9.92, "PBE0-D3(BJ)": 9.89, "r²SCAN-D4": 9.68, "B2GP-PLYP-D3(BJ)": 10.02, "CCSD(T)": 10.11}, {"member": "e⁻ + Hf(NMe2)(OEt) → Hf(OEt)⁺ + NMe2 + 2 e⁻ (X = OEt, ethoxo)", "note": "In the reference determinant of CCSD(T), Hf(OEt)⁺ is a mixture of spins (⟨S²⟩ is 0.42, against 0.00 for a pure singlet), which makes CCSD(T) less sure.", "ωB97M-V": 9.83, "PBE0-D3(BJ)": 9.8, "r²SCAN-D4": 9.6, "B2GP-PLYP-D3(BJ)": 9.92, "CCSD(T)": 10.03}], "agreement": {"margin": 0.05, "all methods": {"on_each_member's_sign": {"agree": 15, "disagree": 0}, "on_each_pair's_order": {"agree": 88, "disagree": 3, "too_close_to_tell": 14}}, "PBE0-D3(BJ) against ωB97M-V": {"on_each_member's_sign": {"agree": 15, "disagree": 0}, "on_each_pair's_order": {"agree": 92, "disagree": 0, "too_close_to_tell": 13}, "mean_difference": -0.0753, "mean_absolute_difference_as_percent_of_the_mean_size": 0.8, "mean_absolute_difference_in_changes_between_members_as_percent_of_their_mean_size": 11.4}, "r²SCAN-D4 against ωB97M-V": {"on_each_member's_sign": {"agree": 15, "disagree": 0}, "on_each_pair's_order": {"agree": 90, "disagree": 1, "too_close_to_tell": 14}, "mean_difference": -0.182, "mean_absolute_difference_as_percent_of_the_mean_size": 1.8, "mean_absolute_difference_in_changes_between_members_as_percent_of_their_mean_size": 13.7}, "B2GP-PLYP-D3(BJ) against ωB97M-V": {"on_each_member's_sign": {"agree": 15, "disagree": 0}, "on_each_pair's_order": {"agree": 92, "disagree": 0, "too_close_to_tell": 13}, "mean_difference": 0.142, "mean_absolute_difference_as_percent_of_the_mean_size": 1.4, "mean_absolute_difference_in_changes_between_members_as_percent_of_their_mean_size": 12.1}, "CCSD(T) against ωB97M-V": {"on_each_member's_sign": {"agree": 13, "disagree": 0}, "on_each_pair's_order": {"agree": 68, "disagree": 0, "too_close_to_tell": 10}, "mean_difference": 0.225, "mean_absolute_difference_as_percent_of_the_mean_size": 2.2, "mean_absolute_difference_in_changes_between_members_as_percent_of_their_mean_size": 7.6}}}, {"quantity": "the threshold at 0 K of dissociative attachment, with the electron on what remains, in eV", "methods_and_checks": ["A threshold is the least energy that an electron has to bring for the parts at rest, with no barrier or resonance calculated, and a negative one means that the step gives out energy. Single points in PySCF, in a triple-zeta basis with diffuse functions (quadruple zeta for CCSD(T)), on ωB97X-D3(BJ) structures, with a shared spin–orbit shift and, unless the value is vertical, zero-point energy. A member may never have been made. Each ion has the lowest form that any start reached. Other isomers weren't searched for, and may lie lower. Thresholds of attachment aren't checked against measurements."], "members": [{"member": "e⁻ + HfCp(NMe2) → HfCp⁻ + NMe2 (X = Cp)", "note": "In ωB97M-V, HfCp(NMe2) is a mixture of spins (⟨S²⟩ is 0.33, against 0.00 for a pure singlet), and no energy is corrected for that. In the reference determinant of CCSD(T), HfCp⁻ is a mixture of spins (⟨S²⟩ is 2.22, against 2.00 for a pure triplet), which makes CCSD(T) and B2GP-PLYP-D3(BJ) less sure.", "ωB97M-V": 3.63, "PBE0-D3(BJ)": 3.28, "r²SCAN-D4": 3.22, "B2GP-PLYP-D3(BJ)": 3.68, "CCSD(T)": 3.43}, {"member": "e⁻ + Hf(MeCp)(NMe2) → Hf(MeCp)⁻ + NMe2 (X = MeCp, methylcyclopentadienyl)", "note": "The methods disagree on the spin of Hf(MeCp)(NMe2): the triplet is lower in r²SCAN-D4, by up to 0.02 eV. The relaxed Hf(MeCp)(NMe2) is taken as the singlet in every method. In ωB97M-V, Hf(MeCp)(NMe2) is a mixture of spins (⟨S²⟩ is 0.32, against 0.00 for a pure singlet), and no energy is corrected for that. Its own record has more doubts.", "ωB97M-V": 3.65, "PBE0-D3(BJ)": 3.3, "r²SCAN-D4": 3.23, "B2GP-PLYP-D3(BJ)": 3.7}, {"member": "e⁻ + Hf(EtCp)(NMe2) → Hf(EtCp)⁻ + NMe2 (X = EtCp, ethylcyclopentadienyl)", "note": "In ωB97M-V, Hf(EtCp)(NMe2) is a mixture of spins (⟨S²⟩ is 0.30, against 0.00 for a pure singlet), and no energy is corrected for that. The singlet of Hf(EtCp)⁻ lies too close to its triplet to be sure of its spin. Its own record has more doubts.", "ωB97M-V": 3.64, "PBE0-D3(BJ)": 3.29, "r²SCAN-D4": 3.21, "B2GP-PLYP-D3(BJ)": 3.69}, {"member": "e⁻ + HfH(NMe2) → HfH⁻ + NMe2 (X = H)", "ωB97M-V": 3.8, "PBE0-D3(BJ)": 3.62, "r²SCAN-D4": 3.5, "B2GP-PLYP-D3(BJ)": 3.99, "CCSD(T)": 3.86}, {"member": "e⁻ + HfMe(NMe2) → HfMe⁻ + NMe2 (X = Me)", "ωB97M-V": 3.95, "PBE0-D3(BJ)": 3.68, "r²SCAN-D4": 3.6, "B2GP-PLYP-D3(BJ)": 4.09, "CCSD(T)": 3.99}, {"member": "e⁻ + HfEt(NMe2) → HfEt⁻ + NMe2 (X = Et)", "ωB97M-V": 3.97, "PBE0-D3(BJ)": 3.71, "r²SCAN-D4": 3.61, "B2GP-PLYP-D3(BJ)": 4.12, "CCSD(T)": 4.02}, {"member": "e⁻ + HfF(NMe2) → HfF⁻ + NMe2 (X = F)", "ωB97M-V": 3.84, "PBE0-D3(BJ)": 3.6, "r²SCAN-D4": 3.38, "B2GP-PLYP-D3(BJ)": 3.98, "CCSD(T)": 3.88}, {"member": "e⁻ + HfCl(NMe2) → HfCl⁻ + NMe2 (X = Cl)", "ωB97M-V": 3.71, "PBE0-D3(BJ)": 3.49, "r²SCAN-D4": 3.47, "B2GP-PLYP-D3(BJ)": 3.88, "CCSD(T)": 3.8}, {"member": "e⁻ + HfBr(NMe2) → HfBr⁻ + NMe2 (X = Br)", "ωB97M-V": 3.51, "PBE0-D3(BJ)": 3.38, "r²SCAN-D4": 3.31, "B2GP-PLYP-D3(BJ)": 3.69, "CCSD(T)": 3.63}, {"member": "e⁻ + HfI(NMe2) → HfI⁻ + NMe2 (X = I)", "ωB97M-V": 3.3, "PBE0-D3(BJ)": 3.21, "r²SCAN-D4": 3.14, "B2GP-PLYP-D3(BJ)": 3.5, "CCSD(T)": 3.43}, {"member": "e⁻ + Hf(NMe2)(OH) → Hf(OH)⁻ + NMe2 (X = OH, hydroxo)", "note": "In ωB97M-V, Hf(OH)⁻ slid away from the electronic state that it started in.", "ωB97M-V": 4.0, "PBE0-D3(BJ)": 3.72, "r²SCAN-D4": 3.44, "B2GP-PLYP-D3(BJ)": 4.16, "CCSD(T)": 4.03}], "agreement": {"margin": 0.05, "all methods": {"on_each_member's_sign": {"agree": 11, "disagree": 0}, "on_each_pair's_order": {"agree": 40, "disagree": 6, "too_close_to_tell": 9}}, "PBE0-D3(BJ) against ωB97M-V": {"on_each_member's_sign": {"agree": 11, "disagree": 0}, "on_each_pair's_order": {"agree": 45, "disagree": 3, "too_close_to_tell": 7}, "mean_difference": -0.247, "mean_absolute_difference_as_percent_of_the_mean_size": 6.6, "mean_absolute_difference_in_changes_between_members_as_percent_of_their_mean_size": 41.5}, "r²SCAN-D4 against ωB97M-V": {"on_each_member's_sign": {"agree": 11, "disagree": 0}, "on_each_pair's_order": {"agree": 41, "disagree": 5, "too_close_to_tell": 9}, "mean_difference": -0.354, "mean_absolute_difference_as_percent_of_the_mean_size": 9.5, "mean_absolute_difference_in_changes_between_members_as_percent_of_their_mean_size": 57.1}, "B2GP-PLYP-D3(BJ) against ωB97M-V": {"on_each_member's_sign": {"agree": 11, "disagree": 0}, "on_each_pair's_order": {"agree": 45, "disagree": 0, "too_close_to_tell": 10}, "mean_difference": 0.135, "mean_absolute_difference_as_percent_of_the_mean_size": 3.6, "mean_absolute_difference_in_changes_between_members_as_percent_of_their_mean_size": 26.0}, "CCSD(T) against ωB97M-V": {"on_each_member's_sign": {"agree": 9, "disagree": 0}, "on_each_pair's_order": {"agree": 30, "disagree": 1, "too_close_to_tell": 5}, "mean_difference": 0.04, "mean_absolute_difference_as_percent_of_the_mean_size": 2.3, "mean_absolute_difference_in_changes_between_members_as_percent_of_their_mean_size": 34.5}}}]}